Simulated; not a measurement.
{"material": "amorphous Si₀.₆B₀.₄O₁.₈ on GaN", "family": "amorphous insulators on GaN and silicon carbide", "design": {"channel": "GaN", "host": "Si", "guest": "B", "share": 0.4, "nitrogen": 0}, "what": "one cell of amorphous Si₀.₆B₀.₄O₁.₈", "formula": "B18O81Si27", "method": "Quenched from the melt with the learned potential PET-MAD, which also gave the vibrations, and relaxed with its cell in r²SCAN (our DFT code). The gap with vibrations is from one snapshot, so its difference from the gap at rest is noisy. A gap is at Γ. It passes over one filled level for every 20 anions, and up to as many empty ones that are spread over fewer than ten atoms. The optical permittivity is from r²SCAN in VASP.", "check_against_measurements": {"summary": "Barriers for holes were compared with 18 photoemission values from three groups, mostly of simple oxides on GaN. A change of insulator within one group's values was 0.63 eV off, against 1.03 eV for predicting no change, but among the metal oxides alone it was hardly better than predicting no change. Barriers for electrons failed the same check (1.6 eV off, no better than no change), and oxynitrides, the interface's own dipole and the other properties are unchecked.", "properties": {"barrier for holes": {"bar": "missed, with an error in a change of 0.63 eV, where 0.5 was allowed and predicting no change gives 1.03", "least_change_taken_as_resolved": "0.65 eV"}}, "failed": {"barrier for electrons": "an error in a change of 1.63 eV, against a bar of 0.50 and 1.60 for predicting no change"}}, "known_limit": "Against 12 measured cases on GaN and SiC, ten of this method's conduction edges were within about 0.8 eV, as often high as low. MgO's was about 3 eV too low, and that of an oxide of Al and Ti 1.5 eV too high. So a change in the barrier for electrons between insulators was no better than predicting none.", "caveats": ["By our own rule, a cell is partly crystallised if its cations' strongest Bragg peak is over half a perfect crystal's. Glassy ones have 0.15 to 0.4 of it, and some lie between.", "The hybrid's gaps of these glasses can miss those of real films by about 2 eV either way. Silica's is 9.9 eV against a measured 8.9 (Afanas'ev and Stesmans, 2000), and MgO's barriers on GaN are 2.3 eV for holes and 0.1 for electrons, against a measured 1.2 and 2.8 (Supardan and colleagues, 2019)."], "quench_ps": 13.8, "partly_crystallised": false, "density_g_cm3": 2.015, "optical_permittivity_zz": 2.057, "gap_ev": {"r2scan": 6.297, "hse06": 7.406, "dielectric_dependent_pbe0": 10.596, "dielectric_dependent_pbe0_with_vibrations": 10.276}, "cations": {"B": {"anions_around": 2.889, "median_bond_angstrom": 1.366}, "Si": {"anions_around": 4.0, "median_bond_angstrom": 1.621}}, "largest_force_left_ev_angstrom": 0.062, "structure_from_learned_potential": {"lattice_angstrom": [[12.288, 0.0, 0.0], [0.0, 12.288, 0.0], [0.0, 0.0, 12.288]], "sites_fractional": [["Si", 0.4021, 0.4362, 0.2252], ["O", 0.598, 0.0509, 0.2568], ["O", 0.473, 0.5676, 0.536], ["O", 0.9905, 0.3779, 0.8754], ["O", 0.1663, 0.3844, 0.7645], ["Si", 0.5574, 0.8896, 0.5174], ["O", 0.0885, 0.0632, 0.6259], ["Si", 0.8835, 0.4462, 0.5775], ["O", 0.8109, 0.1145, 0.5509], ["B", 0.8696, 0.0867, 0.8613], ["Si", 0.5902, 0.7498, 0.3199], ["O", 0.2597, 0.0827, 0.7128], ["O", 0.8962, 0.3074, 0.0538], ["B", 0.7134, 0.2393, 0.3633], ["O", 0.6336, 0.392, 0.6518], ["B", 0.5095, 0.6665, 0.9358], ["Si", 0.0766, 0.1896, 0.5948], ["O", 0.3217, 0.5078, 0.705], ["B", 0.0139, 0.9919, 0.2126], ["B", 0.6435, 0.2903, 0.6963], ["B", 0.5009, 0.0684, 0.9737], ["B", 0.3705, 0.3176, 0.9522], ["O", 0.9644, 0.676, 0.0193], ["O", 0.8284, 0.8282, 0.2271], ["Si", 0.9567, 0.4106, 0.9997], ["O", 0.5745, 0.7738, 0.5802], ["O", 0.5776, 0.8596, 0.3912], ["B", 0.6165, 0.0308, 0.1492], ["Si", 0.3021, 0.1818, 0.6329], ["O", 0.4576, 0.0507, 0.386], ["B", 0.3612, 0.2234, 0.2455], ["O", 0.3831, 0.4931, 0.3446], ["O", 0.713, 0.7046, 0.337], ["O", 0.1788, 0.7665, 0.3937], ["O", 0.5395, 0.0618, 0.0772], ["O", 0.1976, 0.2338, 0.5692], ["O", 0.2799, 0.1512, 0.2586], ["Si", 0.3009, 0.6375, 0.69], ["B", 0.5082, 0.1008, 0.3013], ["O", 0.2416, 0.6935, 0.7944], ["O", 0.8663, 0.5061, 0.987], ["O", 0.1063, 0.5717, 0.4251], ["O", 0.3593, 0.507, 0.1238], ["Si", 0.8727, 0.2155, 0.4919], ["Si", 0.4884, 0.538, 0.4101], ["O", 0.0606, 0.4537, 0.0701], ["O", 0.2643, 0.855, 0.9456], ["O", 0.6471, 0.179, 0.4315], ["O", 0.7822, 0.515, 0.6247], ["O", 0.819, 0.6828, 0.9084], ["O", 0.3464, 0.3926, 0.8812], ["O", 0.5589, 0.1192, 0.8936], ["B", 0.1637, 0.0265, 0.6997], ["Si", 0.9988, 0.9161, 0.7616], ["O", 0.9073, 0.1521, 0.9437], ["O", 0.6378, 0.9904, 0.5521], ["O", 0.0328, 0.7281, 0.5468], ["O", 0.9408, 0.8874, 0.6462], ["O", 0.616, 0.5854, 0.682], ["O", 0.8244, 0.2305, 0.3706], ["O", 0.4678, 0.1943, 0.2567], ["O", 0.0214, 0.2481, 0.7], ["Si", 0.2904, 0.7312, 0.9107], ["Si", 0.6763, 0.1759, 0.8825], ["Si", 0.8252, 0.9212, 0.1354], ["O", 0.3854, 0.1328, 0.5448], ["Si", 0.2161, 0.046, 0.223], ["O", 0.4366, 0.9433, 0.5403], ["O", 0.0023, 0.1998, 0.4878], ["B", 0.0794, 0.5058, 0.1678], ["O", 0.6284, 0.1945, 0.6392], ["O", 0.3519, 0.708, 0.1815], ["O", 0.0532, 0.9214, 0.4614], ["O", 0.5135, 0.6543, 0.3599], ["O", 0.0113, 0.4845, 0.2542], ["O", 0.0438, 0.8902, 0.2543], ["O", 0.0875, 0.0746, 0.2121], ["O", 0.7629, 0.0897, 0.8292], ["O", 0.1665, 0.5755, 0.1829], ["Si", 0.6783, 0.1155, 0.546], ["Si", 0.525, 0.6568, 0.6202], ["Si", 0.9896, 0.5506, 0.3666], ["Si", 0.037, 0.3681, 0.7539], ["O", 0.8621, 0.8238, 0.4483], ["O", 0.982, 0.4524, 0.6672], ["O", 0.6722, 0.31, 0.2899], ["B", 0.4367, 0.7797, 0.1601], ["Si", 0.2795, 0.6119, 0.1241], ["O", 0.4197, 0.8664, 0.0945], ["B", 0.6769, 0.4954, 0.6553], ["O", 0.3921, 0.2465, 0.018], ["O", 0.234, 0.6594, 0.579], ["B", 0.8796, 0.6133, 0.9733], ["O", 0.9177, 0.4865, 0.457], ["O", 0.1315, 0.9368, 0.7559], ["O", 0.3509, 0.2854, 0.6999], ["B", 0.5966, 0.3894, 0.2989], ["Si", 0.9683, 0.8423, 0.5265], ["O", 0.9425, 0.0225, 0.811], ["B", 0.4226, 0.043, 0.4901], ["O", 0.7328, 0.2196, 0.9949], ["O", 0.255, 0.9987, 0.107], ["Si", 0.909, 0.7759, 0.9464], ["O", 0.5414, 0.7741, 0.1999], ["O", 0.709, 0.9781, 0.1171], ["O", 0.5317, 0.4143, 0.2121], ["O", 0.4244, 0.7237, 0.9079], ["Si", 0.3345, 0.9365, 0.0234], ["O", 0.2288, 0.9602, 0.3246], ["O", 0.3308, 0.3273, 0.2283], ["O", 0.4049, 0.0181, 0.9476], ["Si", 0.1417, 0.6808, 0.4884], ["O", 0.8618, 0.8751, 0.0169], ["O", 0.4199, 0.693, 0.6896], ["Si", 0.2956, 0.3918, 0.7572], ["B", 0.8444, 0.2254, 0.0003], ["O", 0.9832, 0.8182, 0.8478], ["O", 0.9141, 0.012, 0.1706], ["O", 0.5897, 0.6162, 0.9647], ["Si", 0.8348, 0.7557, 0.3365], ["O", 0.5857, 0.4478, 0.3947], ["O", 0.9252, 0.6605, 0.3307], ["O", 0.2489, 0.6461, 0.001], ["O", 0.8437, 0.3214, 0.5652], ["O", 0.6634, 0.2828, 0.8053], ["Si", 0.1279, 0.8829, 0.3588]]}, "structure_after_r2scan": {"lattice_angstrom": [[12.467, 0.127, -0.224], [0.127, 12.222, -0.086], [-0.224, -0.086, 12.168]], "sites_fractional": [["Si", 0.3972, 0.4273, 0.2306], ["O", 0.5768, 0.0325, 0.2778], ["O", 0.5138, 0.5833, 0.5187], ["O", 0.991, 0.3964, 0.8683], ["O", 0.1631, 0.4148, 0.756], ["Si", 0.5661, 0.8791, 0.5483], ["O", 0.0836, 0.0686, 0.6408], ["Si", 0.8772, 0.4516, 0.5644], ["O", 0.8212, 0.1129, 0.5564], ["B", 0.8649, 0.0988, 0.8636], ["Si", 0.5871, 0.7495, 0.3325], ["O", 0.2541, 0.0779, 0.7316], ["O", 0.9006, 0.3287, 0.0497], ["B", 0.7123, 0.2171, 0.3593], ["O", 0.6478, 0.3764, 0.6485], ["B", 0.4959, 0.5866, 0.9357], ["Si", 0.0782, 0.1922, 0.598], ["O", 0.333, 0.4937, 0.6764], ["B", 0.0114, 0.9962, 0.1969], ["B", 0.6459, 0.2784, 0.7004], ["B", 0.4977, 0.07, 0.9868], ["B", 0.3783, 0.3519, 0.9537], ["O", 0.9477, 0.6995, 0.0147], ["O", 0.8287, 0.8334, 0.2117], ["Si", 0.9569, 0.4294, 0.9924], ["O", 0.5999, 0.772, 0.6217], ["O", 0.5368, 0.8226, 0.43], ["B", 0.5995, 0.032, 0.1689], ["Si", 0.298, 0.1755, 0.6544], ["O", 0.4626, 0.0372, 0.4244], ["B", 0.3536, 0.2139, 0.2445], ["O", 0.399, 0.4965, 0.3474], ["O", 0.7146, 0.7562, 0.3542], ["O", 0.1803, 0.772, 0.3806], ["O", 0.52, 0.064, 0.0972], ["O", 0.2002, 0.2242, 0.5752], ["O", 0.2851, 0.1414, 0.1973], ["Si", 0.3119, 0.6257, 0.6723], ["B", 0.4956, 0.086, 0.332], ["O", 0.2537, 0.6637, 0.7845], ["O", 0.8634, 0.5231, 0.9788], ["O", 0.0981, 0.5802, 0.4218], ["O", 0.3483, 0.5031, 0.1321], ["Si", 0.8754, 0.2108, 0.4892], ["Si", 0.5166, 0.5291, 0.3987], ["O", 0.0607, 0.475, 0.0622], ["O", 0.2964, 0.8388, 0.9054], ["O", 0.6534, 0.1634, 0.4347], ["O", 0.7712, 0.5151, 0.6078], ["O", 0.798, 0.6983, 0.9056], ["O", 0.339, 0.4236, 0.8827], ["O", 0.5626, 0.121, 0.9179], ["B", 0.1568, 0.0284, 0.7175], ["Si", 0.9892, 0.9292, 0.7611], ["O", 0.9076, 0.1715, 0.9392], ["O", 0.6571, 0.9751, 0.5518], ["O", 0.0469, 0.7481, 0.5402], ["O", 0.9473, 0.904, 0.6363], ["O", 0.6151, 0.5652, 0.7], ["O", 0.8225, 0.2129, 0.3658], ["O", 0.4476, 0.1808, 0.2954], ["O", 0.0288, 0.2641, 0.6974], ["Si", 0.3058, 0.7074, 0.9], ["Si", 0.6733, 0.1801, 0.8984], ["Si", 0.8139, 0.937, 0.1329], ["O", 0.39, 0.129, 0.578], ["Si", 0.216, 0.0349, 0.1862], ["O", 0.4588, 0.9453, 0.5903], ["O", 0.004, 0.1966, 0.4872], ["B", 0.0773, 0.5242, 0.1635], ["O", 0.6381, 0.1789, 0.6451], ["O", 0.3539, 0.7091, 0.1889], ["O", 0.0762, 0.9393, 0.4582], ["O", 0.5653, 0.6208, 0.3238], ["O", 0.0064, 0.5029, 0.2441], ["O", 0.0394, 0.8993, 0.2508], ["O", 0.0892, 0.0676, 0.1725], ["O", 0.7566, 0.0907, 0.8447], ["O", 0.164, 0.5915, 0.1842], ["Si", 0.6909, 0.1031, 0.5502], ["Si", 0.5431, 0.6531, 0.63], ["Si", 0.9816, 0.5619, 0.361], ["Si", 0.037, 0.3875, 0.7471], ["O", 0.8841, 0.8574, 0.4322], ["O", 0.9731, 0.4658, 0.6586], ["O", 0.662, 0.2758, 0.2783], ["B", 0.4339, 0.7809, 0.1635], ["Si", 0.2777, 0.6162, 0.1285], ["O", 0.4235, 0.8473, 0.0754], ["B", 0.6783, 0.4834, 0.655], ["O", 0.4067, 0.2794, 0.0167], ["O", 0.2432, 0.6605, 0.5634], ["B", 0.8675, 0.6314, 0.9687], ["O", 0.9121, 0.4932, 0.4454], ["O", 0.121, 0.9416, 0.7738], ["O", 0.3374, 0.2802, 0.7268], ["B", 0.5916, 0.3605, 0.2928], ["Si", 0.9865, 0.8654, 0.518], ["O", 0.9343, 0.0397, 0.804], ["B", 0.4339, 0.038, 0.5309], ["O", 0.7383, 0.2329, 0.0048], ["O", 0.2475, 0.9661, 0.0773], ["Si", 0.8846, 0.7952, 0.9399], ["O", 0.5295, 0.7938, 0.2202], ["O", 0.6983, 0.9967, 0.1352], ["O", 0.5205, 0.3897, 0.2097], ["O", 0.4344, 0.6704, 0.9085], ["Si", 0.3425, 0.9214, 0.0006], ["O", 0.2305, 0.9641, 0.3002], ["O", 0.324, 0.3216, 0.2422], ["O", 0.4084, 0.0177, 0.9453], ["Si", 0.1457, 0.6895, 0.4776], ["O", 0.8356, 0.8975, 0.0069], ["O", 0.4271, 0.6831, 0.6783], ["Si", 0.291, 0.4014, 0.7562], ["B", 0.8475, 0.2436, 0.0006], ["O", 0.9555, 0.832, 0.8404], ["O", 0.908, 0.0219, 0.1667], ["O", 0.5524, 0.5085, 0.9631], ["Si", 0.8376, 0.7803, 0.3323], ["O", 0.5933, 0.419, 0.3914], ["O", 0.9142, 0.6725, 0.3313], ["O", 0.2512, 0.6514, 0.0024], ["O", 0.8475, 0.3242, 0.5519], ["O", 0.6513, 0.2789, 0.8122], ["Si", 0.1344, 0.8929, 0.348]]}, "run_times": ["r²SCAN and HSE06 on the channel's crystal in our DFT code (4 atoms): 11 s on 16 vCPUs (Intel Xeon).", "melt, quench and vibrations of the glass with PET-MAD, 6 runs (126 atoms): 2,717 to 3,313 s each on 4 vCPUs (AMD EPYC).", "r²SCAN relaxation of the glass in our DFT code, 6 runs (126 atoms): 132 to 753 s each on 16 vCPUs (AMD EPYC, Intel Xeon).", "levels of the glass in our DFT code, once with HSE06 and twice with dielectric-dependent PBE0, 6 runs (126 atoms): 256 to 640 s each on 16 vCPUs (AMD EPYC, Intel Xeon).", "melt and quench of the insulator on the channel with PET-MAD, 10 runs (303 atoms): 799 to 2,002 s each on 16 vCPUs (AMD EPYC, Intel Xeon).", "r²SCAN relaxation of the stack in our DFT code, 10 runs (393 atoms): 283 to 807 s each on 16 vCPUs (AMD EPYC)."]}